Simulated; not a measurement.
{"formula": "Ba5Ti4MoO15", "space_group": "Cmmm", "property": "band gap", "method": {"name": "HSE06, without phonons or spin–orbit coupling", "program": "dft", "known_error": "In our tests HSE06 left no gap in two magnets that are measured to have one of about 1 eV or more."}, "notes": ["The calculation keeps the crystal's symmetry, so it could miss a gap that needs orbitals or charges to order, or atoms to pair.", "Spin–orbit coupling, which is left out, can open a gap in a partly filled 4d or 5d shell.", "An atomic sphere holds only a third to three quarters of a 4d or 5d ion's spin.", "The remaining notes are on the crystal's structure and ground state.", "r²SCAN+U can choose the wrong magnetic order, or give one to a crystal that really has none."], "caution": "The crystal's structure or ground state is in some doubt; see the notes after the results.", "structure": {"cell": {"a": 5.692, "b": 28.443, "c": 3.992}, "sites": [["Ba", "2a", 0, 0, 0], ["Ba", "4i", 0, 0.2003, 0], ["Ba", "4i", 0, 0.398, 0], ["Ti", "4j", 0, 0.1006, 0.5], ["Ti", "4j", 0, 0.2996, 0.5], ["Mo", "2c", 0.5, 0, 0.5], ["O", "2b", 0.5, 0, 0], ["O", "4f", 0.25, 0.25, 0.5], ["O", "4i", 0, 0.1008, 0], ["O", "4i", 0, 0.2997, 0], ["O", "8q", 0.2445, 0.0514, 0.5], ["O", "8q", 0.2489, 0.3493, 0.5]], "relaxed_in": "r²SCAN+U (U = 1.4 eV on Ti and 2.7 eV on Mo)", "starting_structure": "a calculated one from the Materials Project"}, "values": {"band_gap_eV": 0.0, "sizes_of_the_largest_moments_within_atomic_spheres_μB": {"Mo": 1.01}}, "ground_state": {"method": "r²SCAN+U", "program": "dft", "energy_above_hull_meV_per_atom": 5, "band_gap_eV": 0.0, "magnetic_order": "antiferromagnetic"}, "notes_on_the_results": {"notes": ["The remaining notes are on the crystal's structure and ground state.", "The ground state's Fermi level lies about 0.9 eV above a gap of about 0.6 eV, with 4 electrons between them for every 50 atoms.", "The crystal comes out as a metal with its U, which suits insulators: a U favours moments, and an order of charges or orbitals that would open a gap can be missed."]}, "run_times": {"this_property": ["HSE06 single point with band energies, 2 runs (50 atoms, 18 k-points, bands at 10 k-points, spin-polarised): 25 to 29 min each on 32 vCPUs (AMD EPYC).", "PBEsol+U single point, 6 runs (50 atoms, 6 k-points, spin-polarised): 28 s to 1.7 min each on 4 vCPUs (AMD EPYC), summing to 6.0 min.", "PBEsol+U search for the lowest filling of the orbitals (50 atoms, 6 k-points, spin-polarised, light settings): 1.9 min on 4 vCPUs (AMD EPYC).", "Together these used 29 vCPU-hours."]}}